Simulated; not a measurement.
{"formula": "Sr2Cu5F14", "space_group": "C2/c", "property": "electric field gradients and quadrupole couplings", "method": {"name": "r²SCAN+U (U = 3 eV on Cu)", "program": "dft", "known_error": "In our tests on 74 crystals, none a known magnet or with a U, 83 quadrupole couplings lay typically 10% from the measured ones, but small ones can be far off, and in four salts with nearly degenerate d orbitals Fe's Mössbauer splittings were mostly 1.6 to 3 times too large."}, "notes": ["The gradients are for atoms at rest. Vzz is the tensor's principal value of largest size. A coupling is the size of eQVzz/h, for the isotope's tabulated quadrupole moment Q (Stone, IAEA, INDC(NDS)-0833, 2021). A site's number counts its element's sites in the structure's order.", "The gradients are those of the magnetic state, whose order, uneven filling of the orbitals or slight distortion can give a site a gradient or an asymmetry that the structure's symmetry forbids. Where it makes a site's atoms differ, the largest is given. An NQR line leaves out the hyperfine field of that order, which would split it.", "The remaining notes are on the crystal's structure and ground state.", "In our tests on five chlorides and bromides, the gap in r²SCAN with a U was up to 1.5 eV too narrow. We have tested no fluoride, whose gap may be several eV too narrow.", "r²SCAN+U can choose the wrong magnetic order, or give one to a crystal that really has none."], "caution": "Some of these results are doubtful; see the notes after them.", "values": {"sites": {"Sr": {"Vzz_1e21_V_per_m2": -2.75, "asymmetry": 0.57, "isotope": "87Sr", "quadrupole_coupling_size_MHz": 20.3, "highest_NQR_line_MHz": 3.29}, "Cu1": {"Vzz_1e21_V_per_m2": 27.6, "asymmetry": 0.18, "Vzz_axis": "towards a neighbouring F", "isotope": "63Cu", "quadrupole_coupling_size_MHz": 147, "highest_NQR_line_MHz": 73.7}, "Cu2": {"Vzz_1e21_V_per_m2": -20.1, "asymmetry": 0.1, "Vzz_axis": "at 90° to its shortest bond (to F)", "isotope": "63Cu", "quadrupole_coupling_size_MHz": 107, "highest_NQR_line_MHz": 53.6}, "Cu3": {"Vzz_1e21_V_per_m2": -21.9, "asymmetry": 0.15, "Vzz_axis": "at 86° to its shortest bond (to F)", "isotope": "63Cu", "quadrupole_coupling_size_MHz": 116, "highest_NQR_line_MHz": 58.4}, "F1": {"Vzz_1e21_V_per_m2": 7.74, "asymmetry": 0.54}, "F2": {"Vzz_1e21_V_per_m2": 9.06, "asymmetry": 0.66}, "F3": {"Vzz_1e21_V_per_m2": 6.89, "asymmetry": 0.33}, "F4": {"Vzz_1e21_V_per_m2": -9.04, "asymmetry": 0.94}, "F5": {"Vzz_1e21_V_per_m2": 9.92, "asymmetry": 0.73}, "F6": {"Vzz_1e21_V_per_m2": 7.52, "asymmetry": 0.12}, "F7": {"Vzz_1e21_V_per_m2": 7.9, "asymmetry": 0.27}}}, "structure": {"cell": {"a": 17.727, "b": 6.464, "c": 10.241, "beta": 118.21}, "sites": [["Sr", "8f", 0.1707, 0.1153, 0.1388], ["Cu", "4e", 0, 0.1396, 0.25], ["Cu", "8f", 0.0394, 0.3535, 0.6424], ["Cu", "8f", 0.1749, 0.3853, 0.4929], ["F", "8f", 0.0396, 0.351, 0.1353], ["F", "8f", 0.0443, 0.0614, 0.6466], ["F", "8f", 0.0778, 0.3533, 0.895], ["F", "8f", 0.1101, 0.135, 0.4125], ["F", "8f", 0.1501, 0.345, 0.655], ["F", "8f", 0.221, 0.3615, 0.3596], ["F", "8f", 0.2472, 0.0905, 0.8903]], "relaxed_in": "r²SCAN+U (U = 3 eV on Cu)", "starting_structure": "a calculated one from the Open Quantum Materials Database"}, "ground_state": {"method": "r²SCAN+U", "program": "dft", "energy_above_hull_meV_per_atom": 18, "magnetic_order": "antiferromagnetic"}, "notes_on_the_results": {"notes": ["By Löwdin's projections, Cu1's d orbitals hold 9.14 electrons, and dxy + dx²−y² − (dxz + dyz)/2 − dz² is +0.80, with z along the axis of Vzz; Cu2's d orbitals hold 9.17 electrons, and dxy + dx²−y² − (dxz + dyz)/2 − dz² is −0.76, with z along the axis of Vzz; Cu3's d orbitals hold 9.17 electrons, and dxy + dx²−y² − (dxz + dyz)/2 − dz² is −0.77, with z along the axis of Vzz. These counts move charge from anions to cations, so they compare only between sites with like neighbours, and to about 0.03 electron. A positive imbalance makes Vzz more positive, but uneven p orbitals, which aren't counted, often outweigh it.", "Where the asymmetry is near 1, Vzz's sign and axis say little.", "The remaining notes are on the crystal's structure and ground state.", "The electrons with a U may settle in several states, and this is the lowest that a search found in this cell."]}, "run_times": {"this_property": ["r²SCAN+U single point with electric field gradients (42 atoms, 72 k-points, spin-polarised): 3.3 min on 16 vCPUs (Intel Xeon).", "r²SCAN+U single point (42 atoms, 72 k-points, spin-polarised): 2.2 min on 16 vCPUs (AMD EPYC).", "Together these used 88 vCPU-minutes."]}}